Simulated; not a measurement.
{"formula": "PbZnCl4", "space_group": "I4_1/amd", "property": "spin–orbit splittings at the band edges", "method": {"name": "r²SCAN with spin–orbit coupling", "program": "dft", "known_error": "In our tests on 11 semiconductors with no atom heavier than tellurium, r²SCAN's split-off energies were typically 5% under the measured ones (in Carrier and Wei, arXiv:cond-mat/0403409), while its gaps are usually too narrow, and its spin splittings have had only one test against measurement (Sakano et al., arXiv:1205.3005)."}, "notes": ["The bands, and so the gap, were made self-consistent with spin–orbit coupling, with no atom moved.", "The crystal has an inversion, which with time reversal keeps every level twofold, so no band's spins are split.", "Coordinates of k are in the reciprocal axes of the conventional cell.", "The remaining notes are on the crystal's structure and ground state.", "Without spin–orbit coupling, the gap in r²SCAN+rVV10 of a halide of Tl or Pb is typically about 10% too narrow.", "With spin–orbit coupling a gap in r²SCAN+rVV10 is usually too narrow, so it needn't be nearer the real one than the gap without."], "values": {"r²SCAN_gap_without_the_coupling_eV": 4.45, "r²SCAN_gap_with_the_coupling_eV": 3.66, "valence_top_at": "near k = (0.4, 0.4, 0)", "conduction_bottom_at": "zone-boundary point k = (0.5, 0.5, 0.5)", "valence_spin_splitting_meV": 0, "valence_spin_splitting_coefficient_α_eV_Å": 0, "conduction_spin_splitting_meV": 0, "conduction_spin_splitting_coefficient_α_eV_Å": 0}, "structure": {"origin_choice": 2, "cell": {"a": 9.17, "c": 8.068}, "sites": [["Pb", "4a", 0, 0.75, 0.125], ["Zn", "4b", 0, 0.25, 0.375], ["Cl", "16h", 0, 0.0644, 0.1917]], "relaxed_in": "r²SCAN+rVV10", "starting_structure": "a calculated one from the Alexandria database"}, "ground_state": {"method": "r²SCAN+rVV10", "program": "dft", "energy_above_hull_meV_per_atom": 41, "magnetic_order": "none"}, "notes_on_the_results": {"notes": ["Without the coupling, neither edge is a threefold level that lies clear of the other bands, so no split-off energy is given."]}, "run_times": {"this_property": ["r²SCAN single point, 2 runs (12 atoms): 4 s (3×3×3 k-mesh) and 7 s (5×5×5 k-mesh) on 4 vCPUs (AMD EPYC).", "r²SCAN single point with band energies, 5 runs (12 atoms, 3×3×3 k-mesh): from 5 s (bands at 17 k-points) to 12 s (bands at 48 k-points) on 4 vCPUs (AMD EPYC), summing to 43 s.", "r²SCAN single point with band energies (12 atoms, 3×3×3 k-mesh, bands at 69 k-points): 10 s on 16 vCPUs (Intel Xeon).", "r²SCAN+SOC single point with band energies (12 atoms, 3×3×3 k-mesh, with a search for the band edges over many further k-points): 11 s on 16 vCPUs (Intel Xeon).", "Together these used 9.2 vCPU-minutes."]}}